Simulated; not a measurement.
{"formula": "BaCa(SeO4)2", "space_group": "R-3", "property": "refractive index and optical absorption", "method": {"name": "r²SCAN by independent particles, moved to HSE06's gap, without excitons, local fields, phonons or spin–orbit coupling", "program": "dft", "known_error": "In our tests on 54 crystals with direct gaps over 1.2 eV, it missed the refractive index measured below the gap by 3% on average, while Abbe numbers were about a quarter too high, and absorption near the edge was often only half the measured."}, "notes": ["The onsets share the error of HSE06's gap. In our tests on 19 crystals other than halides to which it gave over 6 eV, HSE06 missed the measured gap, mostly an edge of absorption, by 0.65 eV on average, and was usually too narrow.", "The remaining notes are on the crystal's structure and ground state.", "The gap in r²SCAN is typically 20 to 30% too narrow, by our tests."], "structure": {"cell": {"a": 5.222, "c": 22.931}, "sites": [["Ba", "3a", 0, 0, 0], ["Ca", "3b", 0, 0, 0.5], ["Se", "6c", 0, 0, 0.2502], ["O", "6c", 0, 0, 0.3221], ["O", "18f", 0.0164, 0.3083, 0.7716]], "relaxed_in": "r²SCAN", "starting_structure": "a calculated one from the Alexandria database"}, "values": {"refractive_index_at_long_wavelengths": 1.72, "electronic_permittivity": 2.95, "refractive_index_at_589_nm": 1.74, "refractive_index_at_589_nm_by_polarisation": {"across c": 1.74, "along c": 1.72}, "birefringence_at_long_wavelengths": 0.022, "birefringence_at_589_nm": 0.023, "abbe_number": 57, "onset_of_direct_absorption_at_1_per_μm_eV": 6.62, "onset_above_band_gap_eV": 0.53, "onset_of_direct_absorption_at_10_per_μm_eV": 7.07, "direct_absorption_at_589_nm_per_μm": 0, "efficiency_of_an_ideal_solar_cell_0.5_μm_thick_by_direct_absorption_percent": 0.0}, "ground_state": {"method": "r²SCAN", "program": "dft", "energy_above_hull_meV_per_atom": 36, "magnetic_order": "none"}, "notes_on_the_results": {"notes": ["Every transition is moved up by 1.29 eV, which makes the least direct gap 6.09 eV, as in HSE06. That is also its band gap.", "The transition across r²SCAN's least direct gap, at Γ, is weak: its Kane energy 2|p|²/m is 0.07 eV, as a mean over polarisations (0.11 across c and 0.00 along c). That is summed over the 2 transitions within about 0.03 eV of the lowest. The first transition at that point whose mean Kane energy is 1 eV or more lies 0.50 eV higher.", "Direct absorption that is under 1 per μm, but can still matter in a thick piece, begins at the least direct gap of 6.09 eV.", "Some polarisation reaches 1 per μm at 6.59 eV, and at 6.77 eV all of them do, a spread of 0.17 eV. By axis, it is first reached at 6.77 eV across c and 6.59 eV along c.", "Up to 13 eV, the mean ε₂, smoothed, has peaks of 4.0 at 8.8 eV, 4.0 at 10.1 eV and 4.8 at 12.1 eV."]}, "run_times": {"this_property": ["HSE06 single point with band energies (12 atoms, 32 k-points, bands at 1 k-point): 18 s on 16 vCPUs (AMD EPYC).", "r²SCAN single point with independent-particle optics, 2 runs (12 atoms, 81 k-points): 12 s (1 k-point for the optics, 34 empty bands) and 8.0 min (49 empty bands) on 4 vCPUs (AMD EPYC).", "Together these used 38 vCPU-minutes."]}}